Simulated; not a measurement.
{"formula": "La2CdCl8", "space_group": "C2/m", "property": "spin–orbit splittings at the band edges", "method": {"name": "r²SCAN with spin–orbit coupling", "program": "dft", "known_error": "In our tests on 11 semiconductors with no atom heavier than tellurium, r²SCAN's split-off energies were typically 5% under the measured ones (in Carrier and Wei, arXiv:cond-mat/0403409), while its gaps are usually too narrow, and its spin splittings have had only one test against measurement (Sakano et al., arXiv:1205.3005)."}, "notes": ["The bands, and so the gap, were made self-consistent with spin–orbit coupling, with no atom moved.", "The crystal has an inversion, which with time reversal keeps every level twofold, so no band's spins are split.", "Coordinates of k are in the reciprocal axes of the conventional cell.", "The remaining notes are on the crystal's structure and ground state.", "The gap of a halide in r²SCAN+rVV10 is typically 25 to 35% too narrow, by our tests."], "structure": {"cell": {"a": 19.907, "b": 4.072, "c": 7.232, "beta": 92.22}, "sites": [["La", "4i", 0.3419, 0, 0.6782], ["Cd", "2a", 0, 0, 0], ["Cl", "4i", 0.1044, 0, 0.5297], ["Cl", "4i", 0.133, 0, 0.0296], ["Cl", "4i", 0.264, 0, 0.3118], ["Cl", "4i", 0.4889, 0, 0.766]], "relaxed_in": "r²SCAN+rVV10", "starting_structure": "a calculated one from the Alexandria database"}, "values": {"r²SCAN_gap_without_the_coupling_eV": 4.25, "r²SCAN_gap_with_the_coupling_eV": 4.22, "valence_top_at": "near k = (0.17, 0.19, −0.03)", "conduction_bottom_at": "near k = (1, 0.22, −0.03)", "valence_spin_splitting_meV": 0, "valence_spin_splitting_coefficient_α_eV_Å": 0, "conduction_spin_splitting_meV": 0, "conduction_spin_splitting_coefficient_α_eV_Å": 0}, "ground_state": {"method": "r²SCAN+rVV10", "program": "dft", "energy_above_hull_meV_per_atom": 55, "magnetic_order": "none"}, "notes_on_the_results": {"notes": ["Without the coupling, neither edge is a threefold level that lies clear of the other bands, so no split-off energy is given."]}, "run_times": {"this_property": ["r²SCAN single point, 2 runs (11 atoms): 10 s (36 k-points) and 19 s (135 k-points) on 4 vCPUs (Intel Xeon).", "r²SCAN single point with band energies (11 atoms, 36 k-points, bands at 87 k-points): 12 s on 16 vCPUs (Intel Xeon).", "r²SCAN single point with band energies, 2 runs (11 atoms, 36 k-points): 16 s (bands at 15 k-points) and 19 s (bands at 36 k-points) on 4 vCPUs (Intel Xeon).", "r²SCAN+SOC single point with band energies (11 atoms, 36 k-points, with a search for the band edges over many further k-points): 20 s on 16 vCPUs (Intel Xeon).", "Together these used 13 vCPU-minutes."]}}